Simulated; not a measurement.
{"material": "amorphous La₀.₉Y₀.₁O₁.₅ on Si", "family": "amorphous insulators on silicon, germanium and other cubic channels", "design": {"channel": "Si", "host": "La", "guest": "Y", "share": 0.1, "nitrogen": 0}, "what": "one periodic stack of amorphous La₀.₉Y₀.₁O₁.₅ and Si(001), with two interfaces", "formula": "La36Y4O76Si88", "method": "A stack is periodic, with two abrupt interfaces on Si(001), and has no native oxide, interlayer, hydrogen or fixed charge. The insulator has just enough extra anions to take the electrons of the faces' cut bonds. The insulator was melted and quenched between the faces by the learned potential PET-MAD, with every mass set to 25 u, under restraints that keep the channel whole, its back bonds free of anions, the anions apart and the film unpolarised. Then r²SCAN relaxed it for up to about eight steps at one k-point, with the channel's inner planes held, and lined up the two sides by the potentials at their atoms. The insulator's edges are medians over 6 cells of the glass alone, which PET-MAD quenched and r²SCAN relaxed. They are from PBE0 with 1/ε∞ of exact exchange, in one snapshot of PET-MAD's zero-point and 300 K vibrations. The channel's edges are HSE06's at r²SCAN's lattice, with the valence edge raised as spin–orbit coupling raises r²SCAN's. The code is our DFT code, but for the channel's lattice and spin–orbit shift and the glass's ε∞, which are VASP's.", "check_against_measurements": {"summary": "This method failed its check, against internal photoemission from one group on 12 channels and photoemission from seven groups on silicon. Between channels, a change in the insulator's conduction edge over the channel's valence edge was 0.68 eV off (root mean square), where 0.5 was allowed and predicting no change gives 0.70. A change of insulator was 0.69 eV off for electrons, against 0.64, and 0.87 for holes, against 0.92. Without silica, both were about twice as far off as predicting no change. Against internal photoemission, the conduction edges of insulators other than silica lay 0.5 eV too low on silicon, on average, and 0.5 eV too high on germanium. Barriers for holes were 0.7 eV too high on average, and Al₂O₃'s and HfO₂'s on silicon 0.9 to 2.3 eV too high. Nine of the alloy channels weren't compared, SiGe among them. The channel's gap, which the barrier for electrons subtracts, is unchecked, as are the density, the permittivity and the bonds.", "properties": {}}, "caveats": ["The potential feels no long-range field, and it sets where the ions near the interface end up, and so the interface's dipole. Melting eight pairs again in r²SCAN moved their mean barriers by up to 0.7 eV, and the standard errors leave that out.", "A stack has a gap if r²SCAN gives it over 0.3 eV at its one k-point. The others are averaged in, and the mean is unsound if they are the majority.", "By our own rule, a cell is partly crystallised if its cations' strongest Bragg peak is over half a perfect crystal's. Glassy ones have 0.15 to 0.4 of it, and some lie between.", "The hybrid's gaps of these glasses can miss those of real films by about 2 eV either way. Silica's is 9.9 eV against a measured 8.9 (Afanas'ev and Stesmans, 2000)."], "against_photoemission": "This very pair wasn't compared. In the check's AlLaO₃ on Si, the insulator's conduction edge over the channel's valence edge is within 0.1 eV of one group's measured value, and the barrier for holes is 0.36 eV above what follows from that group's gap of the insulator. In the check's LaLuO₃ on Si, the insulator's conduction edge over the channel's valence edge is 0.12 eV below one group's measured value, and the barrier for holes is 0.21 eV above what follows from that group's gap of the insulator. In the check's LaScO₃ on Si, the insulator's conduction edge over the channel's valence edge is 0.18 eV below one group's measured value, and the barrier for holes is within 0.1 eV of what follows from that group's gap of the insulator. This design may miss by another amount.", "this_stack": {"electron_barrier_ev": 1.773, "hole_barrier_ev": 2.237, "r2scan_gap_at_one_k_point_ev": 1.227}, "mean_of_all_stacks": {"electron_barrier_ev": 1.747, "hole_barrier_ev": 2.261, "percent_with_a_gap": 100.0}, "partly_crystallised": false, "strongest_bragg_peak_of_the_cations": 0.393, "mean_atom_of_the_channel_faces": {"bonds_to_insulator_anions": 2.0, "bonds_to_insulator_cations": 0.0, "bonds_along_the_face": 0.0, "share_with_under_four_bonds": 0.0}, "largest_force_left_ev_angstrom": 0.066, "quench_ps": 13.8, "structure_from_learned_potential": {"lattice_angstrom": [[10.88, 0.0, 0.0], [0.0, 10.88, 0.0], [0.0, 0.0, 31.686]], "sites_fractional": [["Si", 0.0217, 0.0145, 0.4276], ["Si", 0.2326, 0.2291, 0.4278], ["Si", 0.9794, 0.472, 0.4312], ["Si", 0.2678, 0.7608, 0.4283], ["Si", 0.4816, 0.9756, 0.4309], ["Si", 0.7666, 0.264, 0.4306], ["Si", 0.515, 0.5232, 0.4292], ["Si", 0.7254, 0.732, 0.4301], ["Si", 0.1226, 0.3721, 0.3866], ["Si", 0.378, 0.1212, 0.3876], ["Si", 0.1263, 0.8704, 0.3862], ["Si", 0.376, 0.6244, 0.3848], ["Si", 0.6243, 0.3748, 0.3888], ["Si", 0.8747, 0.1232, 0.3871], ["Si", 0.6225, 0.8724, 0.3865], ["Si", 0.8734, 0.6215, 0.3897], ["Si", 0.9981, 0.2484, 0.3431], ["Si", 0.2506, 0.9992, 0.3435], ["Si", 0.9971, 0.7466, 0.3448], ["Si", 0.2481, 0.4984, 0.3438], ["Si", 0.5004, 0.25, 0.3449], ["Si", 0.7489, 0.999, 0.3443], ["Si", 0.4994, 0.7503, 0.3423], ["Si", 0.7492, 0.4991, 0.3445], ["Si", 0.125, 0.125, 0.3004], ["Si", 0.375, 0.375, 0.3004], ["Si", 0.125, 0.625, 0.3004], ["Si", 0.375, 0.875, 0.3004], ["Si", 0.625, 0.125, 0.3004], ["Si", 0.875, 0.375, 0.3004], ["Si", 0.625, 0.625, 0.3004], ["Si", 0.875, 0.875, 0.3004], ["Si", 0.0, 0.0, 0.2575], ["Si", 0.25, 0.25, 0.2575], ["Si", 0.0, 0.5, 0.2575], ["Si", 0.25, 0.75, 0.2575], ["Si", 0.5, 0.0, 0.2575], ["Si", 0.75, 0.25, 0.2575], ["Si", 0.5, 0.5, 0.2575], ["Si", 0.75, 0.75, 0.2575], ["Si", 0.125, 0.375, 0.2146], ["Si", 0.375, 0.125, 0.2146], ["Si", 0.125, 0.875, 0.2146], ["Si", 0.375, 0.625, 0.2146], ["Si", 0.625, 0.375, 0.2146], ["Si", 0.875, 0.125, 0.2146], ["Si", 0.625, 0.875, 0.2146], ["Si", 0.875, 0.625, 0.2146], ["Si", 0.0, 0.25, 0.1717], ["Si", 0.25, 0.0, 0.1717], ["Si", 0.0, 0.75, 0.1717], ["Si", 0.25, 0.5, 0.1717], ["Si", 0.5, 0.25, 0.1717], ["Si", 0.75, 0.0, 0.1717], ["Si", 0.5, 0.75, 0.1717], ["Si", 0.75, 0.5, 0.1717], ["Si", 0.125, 0.125, 0.1288], ["Si", 0.375, 0.375, 0.1288], ["Si", 0.125, 0.625, 0.1288], ["Si", 0.375, 0.875, 0.1288], ["Si", 0.625, 0.125, 0.1288], ["Si", 0.875, 0.375, 0.1288], ["Si", 0.625, 0.625, 0.1288], ["Si", 0.875, 0.875, 0.1288], ["Si", 0.0005, 0.0028, 0.0876], ["Si", 0.2498, 0.2512, 0.0846], ["Si", 0.0037, 0.5023, 0.085], ["Si", 0.2472, 0.7502, 0.0865], ["Si", 0.5027, 0.002, 0.0839], ["Si", 0.7484, 0.2508, 0.0854], ["Si", 0.5011, 0.5022, 0.0861], ["Si", 0.7469, 0.7522, 0.0846], ["Si", 0.1329, 0.3825, 0.0402], ["Si", 0.3816, 0.1341, 0.041], ["Si", 0.1249, 0.8815, 0.0452], ["Si", 0.3779, 0.6312, 0.0441], ["Si", 0.6284, 0.3825, 0.0423], ["Si", 0.8821, 0.1283, 0.0444], ["Si", 0.6286, 0.8791, 0.0385], ["Si", 0.8832, 0.6354, 0.0431], ["Si", 0.9848, 0.273, 0.0012], ["Si", 0.2651, 0.9888, 0.0036], ["Si", 0.987, 0.7816, 0.0002], ["Si", 0.2818, 0.4912, 0.9987], ["Si", 0.4896, 0.2796, 0.9973], ["Si", 0.7803, 0.9904, 0.9999], ["Si", 0.4725, 0.7752, 0.9992], ["Si", 0.7776, 0.4921, 0.0028], ["O", 0.164, 0.3927, 0.8362], ["O", 0.0328, 0.6326, 0.5775], ["O", 0.9157, 0.1571, 0.5438], ["La", 0.0754, 0.8452, 0.8222], ["La", 0.5573, 0.3599, 0.8173], ["La", 0.7813, 0.8665, 0.7102], ["O", 0.0567, 0.0501, 0.6346], ["O", 0.0726, 0.0711, 0.8251], ["La", 0.5445, 0.0283, 0.8077], ["O", 0.0357, 0.5149, 0.4763], ["O", 0.2199, 0.9142, 0.8761], ["O", 0.3961, 0.0522, 0.7585], ["La", 0.388, 0.8752, 0.7165], ["La", 0.3767, 0.2347, 0.7159], ["O", 0.4869, 0.8033, 0.5613], ["O", 0.7028, 0.7101, 0.8863], ["O", 0.8453, 0.8541, 0.5634], ["La", 0.8684, 0.1201, 0.8018], ["O", 0.9324, 0.7591, 0.6707], ["O", 0.0513, 0.7298, 0.9576], ["O", 0.8733, 0.3757, 0.9921], ["O", 0.485, 0.5746, 0.8419], ["O", 0.7552, 0.9924, 0.655], ["O", 0.2425, 0.5436, 0.9526], ["La", 0.8566, 0.5671, 0.628], ["O", 0.6125, 0.3854, 0.5433], ["O", 0.2302, 0.7457, 0.643], ["La", 0.7368, 0.9344, 0.8942], ["La", 0.0948, 0.038, 0.712], ["La", 0.9056, 0.658, 0.9026], ["O", 0.8035, 0.5707, 0.5289], ["O", 0.1273, 0.1214, 0.4408], ["O", 0.3689, 0.3644, 0.7782], ["Y", 0.0571, 0.3538, 0.7133], ["O", 0.6218, 0.6258, 0.4446], ["O", 0.6601, 0.501, 0.7704], ["La", 0.5913, 0.5986, 0.5302], ["La", 0.824, 0.3599, 0.5303], ["La", 0.6792, 0.6964, 0.8113], ["O", 0.4459, 0.243, 0.5998], ["O", 0.5412, 0.2371, 0.9517], ["O", 0.9524, 0.8677, 0.8833], ["La", 0.9699, 0.4743, 0.8138], ["Y", 0.4134, 0.6893, 0.6165], ["La", 0.2902, 0.5531, 0.802], ["O", 0.9084, 0.3257, 0.7695], ["O", 0.413, 0.5184, 0.6523], ["O", 0.6544, 0.0645, 0.5622], ["O", 0.2703, 0.2771, 0.4743], ["O", 0.5638, 0.3147, 0.6942], ["O", 0.1387, 0.9117, 0.5468], ["O", 0.1678, 0.3238, 0.5609], ["O", 0.8924, 0.671, 0.8226], ["La", 0.0576, 0.0559, 0.9031], ["Y", 0.7418, 0.3414, 0.7258], ["O", 0.6266, 0.6142, 0.6011], ["O", 0.166, 0.8603, 0.7444], ["La", 0.8674, 0.1561, 0.6238], ["O", 0.1026, 0.5215, 0.7566], ["O", 0.7712, 0.794, 0.4736], ["O", 0.3231, 0.0812, 0.5418], ["O", 0.2272, 0.7093, 0.4744], ["Y", 0.2354, 0.2113, 0.8161], ["La", 0.3987, 0.1011, 0.9104], ["O", 0.8734, 0.3677, 0.445], ["La", 0.5058, 0.1956, 0.5302], ["La", 0.5645, 0.5618, 0.911], ["La", 0.7779, 0.2805, 0.9232], ["La", 0.2483, 0.483, 0.5043], ["O", 0.7355, 0.934, 0.8203], ["O", 0.1575, 0.6608, 0.8604], ["O", 0.663, 0.3929, 0.8794], ["O", 0.451, 0.4884, 0.4735], ["La", 0.7795, 0.0048, 0.5071], ["La", 0.3335, 0.8785, 0.5208], ["O", 0.1643, 0.209, 0.7477], ["O", 0.8468, 0.1342, 0.8774], ["O", 0.367, 0.882, 0.9892], ["O", 0.7201, 0.2122, 0.476], ["La", 0.2658, 0.1426, 0.6151], ["O", 0.666, 0.2015, 0.7806], ["O", 0.2136, 0.0274, 0.9579], ["O", 0.3448, 0.659, 0.739], ["O", 0.4809, 0.7175, 0.9522], ["O", 0.3437, 0.5668, 0.5614], ["O", 0.2152, 0.2009, 0.8893], ["O", 0.383, 0.3839, 0.9852], ["O", 0.5986, 0.7913, 0.7505], ["La", 0.54, 0.5889, 0.7117], ["O", 0.3704, 0.8712, 0.4415], ["O", 0.0143, 0.2347, 0.9525], ["O", 0.7291, 0.5091, 0.6823], ["O", 0.9786, 0.9722, 0.4741], ["O", 0.946, 0.4459, 0.8905], ["La", 0.6563, 0.8802, 0.6027], ["O", 0.0436, 0.5058, 0.6647], ["La", 0.1147, 0.133, 0.5211], ["La", 0.0493, 0.8413, 0.608], ["La", 0.2464, 0.7574, 0.9193], ["O", 0.5313, 0.9706, 0.8801], ["O", 0.8786, 0.8801, 0.9833], ["La", 0.1266, 0.6763, 0.7056], ["O", 0.3064, 0.0426, 0.6771], ["O", 0.7424, 0.5382, 0.9557], ["O", 0.2122, 0.3014, 0.6645], ["O", 0.8104, 0.3629, 0.6033], ["O", 0.527, 0.7927, 0.663], ["O", 0.9142, 0.9795, 0.7471], ["O", 0.8987, 0.2502, 0.6879], ["La", 0.1998, 0.4687, 0.6152], ["La", 0.1406, 0.3893, 0.9092], ["O", 0.5278, 0.0129, 0.4776], ["La", 0.9541, 0.708, 0.5144], ["La", 0.5782, 0.3947, 0.623], ["O", 0.4301, 0.1849, 0.8429], ["O", 0.7413, 0.0623, 0.9575]]}, "structure_after_r2scan": {"lattice_angstrom": [[10.88, 0.0, 0.0], [0.0, 10.88, 0.0], [0.0, 0.0, 31.686]], "sites_fractional": [["Si", 0.0168, 0.0172, 0.4275], ["Si", 0.2333, 0.2259, 0.4278], ["Si", 0.9743, 0.4741, 0.4305], ["Si", 0.2658, 0.7616, 0.4272], ["Si", 0.4788, 0.974, 0.4299], ["Si", 0.7653, 0.264, 0.4291], ["Si", 0.5096, 0.523, 0.428], ["Si", 0.7192, 0.7313, 0.4292], ["Si", 0.1228, 0.3732, 0.3876], ["Si", 0.3759, 0.1196, 0.3867], ["Si", 0.1223, 0.8716, 0.3866], ["Si", 0.373, 0.6251, 0.3837], ["Si", 0.6213, 0.3747, 0.3885], ["Si", 0.8728, 0.1239, 0.386], ["Si", 0.62, 0.8726, 0.3856], ["Si", 0.8692, 0.622, 0.3891], ["Si", 0.999, 0.2492, 0.3431], ["Si", 0.2485, 0.9974, 0.3432], ["Si", 0.9958, 0.746, 0.3446], ["Si", 0.2466, 0.4973, 0.3434], ["Si", 0.4993, 0.2489, 0.3444], ["Si", 0.748, 0.9983, 0.3436], ["Si", 0.4985, 0.7497, 0.3416], ["Si", 0.7473, 0.4981, 0.344], ["Si", 0.125, 0.125, 0.3004], ["Si", 0.375, 0.375, 0.3004], ["Si", 0.125, 0.625, 0.3004], ["Si", 0.375, 0.875, 0.3004], ["Si", 0.625, 0.125, 0.3004], ["Si", 0.875, 0.375, 0.3004], ["Si", 0.625, 0.625, 0.3004], ["Si", 0.875, 0.875, 0.3004], ["Si", 0.0, 0.0, 0.2575], ["Si", 0.25, 0.25, 0.2575], ["Si", 0.0, 0.5, 0.2575], ["Si", 0.25, 0.75, 0.2575], ["Si", 0.5, 0.0, 0.2575], ["Si", 0.75, 0.25, 0.2575], ["Si", 0.5, 0.5, 0.2575], ["Si", 0.75, 0.75, 0.2575], ["Si", 0.125, 0.375, 0.2146], ["Si", 0.375, 0.125, 0.2146], ["Si", 0.125, 0.875, 0.2146], ["Si", 0.375, 0.625, 0.2146], ["Si", 0.625, 0.375, 0.2146], ["Si", 0.875, 0.125, 0.2146], ["Si", 0.625, 0.875, 0.2146], ["Si", 0.875, 0.625, 0.2146], ["Si", 0.0, 0.25, 0.1717], ["Si", 0.25, 0.0, 0.1717], ["Si", 0.0, 0.75, 0.1717], ["Si", 0.25, 0.5, 0.1717], ["Si", 0.5, 0.25, 0.1717], ["Si", 0.75, 0.0, 0.1717], ["Si", 0.5, 0.75, 0.1717], ["Si", 0.75, 0.5, 0.1717], ["Si", 0.125, 0.125, 0.1288], ["Si", 0.375, 0.375, 0.1288], ["Si", 0.125, 0.625, 0.1288], ["Si", 0.375, 0.875, 0.1288], ["Si", 0.625, 0.125, 0.1288], ["Si", 0.875, 0.375, 0.1288], ["Si", 0.625, 0.625, 0.1288], ["Si", 0.875, 0.875, 0.1288], ["Si", 0.0015, 0.001, 0.0877], ["Si", 0.251, 0.2497, 0.0852], ["Si", 0.0048, 0.5001, 0.0852], ["Si", 0.2486, 0.7482, 0.0868], ["Si", 0.5037, 1.0, 0.0843], ["Si", 0.75, 0.2492, 0.0855], ["Si", 0.5023, 0.4998, 0.0858], ["Si", 0.7474, 0.7512, 0.0849], ["Si", 0.1337, 0.3789, 0.0406], ["Si", 0.3809, 0.1305, 0.0421], ["Si", 0.1253, 0.8775, 0.0457], ["Si", 0.3769, 0.6275, 0.0442], ["Si", 0.6284, 0.3775, 0.0419], ["Si", 0.8825, 0.1254, 0.0443], ["Si", 0.6288, 0.8772, 0.0385], ["Si", 0.8819, 0.6313, 0.044], ["Si", 0.9868, 0.2691, 0.0013], ["Si", 0.2652, 0.9859, 0.0043], ["Si", 0.9871, 0.7756, 0.0013], ["Si", 0.2834, 0.4847, 0.9987], ["Si", 0.4892, 0.271, 0.9974], ["Si", 0.7823, 0.9873, 0.9995], ["Si", 0.4715, 0.772, 0.9998], ["Si", 0.7788, 0.4872, 0.003], ["O", 0.1681, 0.3803, 0.8347], ["O", 0.9982, 0.6434, 0.5797], ["O", 0.9078, 0.1485, 0.5471], ["La", 0.0798, 0.8304, 0.8223], ["La", 0.5601, 0.3495, 0.8181], ["La", 0.7911, 0.8494, 0.7106], ["O", 0.0608, 0.0403, 0.6409], ["O", 0.0781, 0.0515, 0.8234], ["La", 0.5493, 0.0177, 0.8047], ["O", 0.026, 0.5222, 0.4755], ["O", 0.2305, 0.9057, 0.8783], ["O", 0.3762, 0.0461, 0.762], ["La", 0.4028, 0.8599, 0.7182], ["La", 0.382, 0.224, 0.7152], ["O", 0.4743, 0.7938, 0.5622], ["O", 0.7054, 0.7014, 0.885], ["O", 0.8193, 0.8571, 0.562], ["La", 0.8751, 0.1122, 0.8004], ["O", 0.9464, 0.7397, 0.6744], ["O", 0.0498, 0.7196, 0.9592], ["O", 0.8745, 0.371, 0.9927], ["O", 0.4848, 0.5635, 0.8427], ["O", 0.7635, 0.9732, 0.6547], ["O", 0.2434, 0.5324, 0.952], ["La", 0.8758, 0.537, 0.6334], ["O", 0.6011, 0.3732, 0.5414], ["O", 0.233, 0.7725, 0.6446], ["La", 0.743, 0.9277, 0.8919], ["La", 0.1143, 0.0167, 0.7175], ["La", 0.9078, 0.6469, 0.902], ["O", 0.7854, 0.5608, 0.5247], ["O", 0.1239, 0.123, 0.4406], ["O", 0.3738, 0.3535, 0.7778], ["Y", 0.0609, 0.3392, 0.713], ["O", 0.614, 0.6272, 0.4432], ["O", 0.6629, 0.4942, 0.772], ["La", 0.5771, 0.5889, 0.5294], ["La", 0.8154, 0.3511, 0.53], ["La", 0.6771, 0.6856, 0.8103], ["O", 0.3989, 0.2619, 0.596], ["O", 0.5362, 0.2212, 0.9524], ["O", 0.9573, 0.8564, 0.8847], ["La", 0.975, 0.4677, 0.812], ["Y", 0.4005, 0.6782, 0.616], ["La", 0.2944, 0.5404, 0.8014], ["O", 0.9106, 0.3173, 0.7686], ["O", 0.3879, 0.5072, 0.653], ["O", 0.6302, 0.0675, 0.5626], ["O", 0.2817, 0.2688, 0.4738], ["O", 0.5624, 0.328, 0.6937], ["O", 0.1317, 0.9119, 0.5513], ["O", 0.1414, 0.3268, 0.5501], ["O", 0.8923, 0.6632, 0.821], ["La", 0.0619, 0.0467, 0.9027], ["Y", 0.7437, 0.3412, 0.7269], ["O", 0.5928, 0.5831, 0.601], ["O", 0.1692, 0.8334, 0.7492], ["La", 0.8704, 0.147, 0.6256], ["O", 0.1095, 0.508, 0.7549], ["O", 0.762, 0.796, 0.4726], ["O", 0.3176, 0.0695, 0.5403], ["O", 0.2238, 0.7072, 0.4727], ["Y", 0.2443, 0.1949, 0.8147], ["La", 0.4009, 0.0828, 0.9084], ["O", 0.8729, 0.3657, 0.444], ["La", 0.4824, 0.1962, 0.5241], ["La", 0.5662, 0.5565, 0.9113], ["La", 0.7842, 0.2738, 0.9223], ["La", 0.2341, 0.4781, 0.5018], ["O", 0.7479, 0.9361, 0.819], ["O", 0.1559, 0.647, 0.8619], ["O", 0.6604, 0.3849, 0.8811], ["O", 0.4441, 0.487, 0.4721], ["La", 0.7653, 0.0046, 0.5077], ["La", 0.3186, 0.8648, 0.5217], ["O", 0.1612, 0.1986, 0.7493], ["O", 0.855, 0.1295, 0.8764], ["O", 0.3673, 0.8797, 0.9896], ["O", 0.7185, 0.2108, 0.4743], ["La", 0.2699, 0.0945, 0.6167], ["O", 0.6665, 0.194, 0.778], ["O", 0.2122, 0.0263, 0.9592], ["O", 0.358, 0.6459, 0.7391], ["O", 0.4802, 0.7125, 0.9531], ["O", 0.3245, 0.5587, 0.5605], ["O", 0.2189, 0.1894, 0.8877], ["O", 0.3877, 0.3803, 0.986], ["O", 0.5961, 0.8127, 0.7545], ["La", 0.5387, 0.5657, 0.7066], ["O", 0.3681, 0.8708, 0.4417], ["O", 0.0163, 0.23, 0.9527], ["O", 0.7431, 0.5198, 0.6879], ["O", 0.9696, 0.9773, 0.4738], ["O", 0.9477, 0.4353, 0.8889], ["La", 0.641, 0.8854, 0.6026], ["O", 0.0681, 0.485, 0.6622], ["La", 0.1061, 0.1272, 0.5218], ["La", 0.0335, 0.8351, 0.6112], ["La", 0.2451, 0.7461, 0.9203], ["O", 0.5385, 0.9581, 0.8763], ["O", 0.881, 0.8761, 0.9849], ["La", 0.1469, 0.6576, 0.7024], ["O", 0.3612, 0.0318, 0.6741], ["O", 0.7456, 0.5334, 0.9558], ["O", 0.2124, 0.2595, 0.6662], ["O", 0.7962, 0.3483, 0.6027], ["O", 0.5264, 0.7687, 0.6637], ["O", 0.9211, 0.9781, 0.7427], ["O", 0.8916, 0.2688, 0.6838], ["La", 0.2245, 0.4146, 0.6132], ["La", 0.1439, 0.3795, 0.9069], ["O", 0.5294, 0.0148, 0.4757], ["La", 0.9321, 0.705, 0.5154], ["La", 0.5711, 0.3775, 0.618], ["O", 0.4378, 0.175, 0.8429], ["O", 0.7463, 0.0561, 0.9563]]}, "definitions": "The barrier for holes is the channel's valence edge less the insulator's, and that for electrons is the insulator's conduction edge less the channel's. By our own rule, the glass's valence edge passes over one filled level for every 20 anions, which in oxides usually puts it 0.2 to 0.7 eV under the highest, and with nitrogen can put it further. Its conduction edge passes over up to as many empty levels that are spread over fewer than ten atoms.", "run_times": ["r²SCAN and HSE06 on the channel's crystal in our DFT code (8 atoms): 26 s on 16 vCPUs (Intel Xeon).", "melt, quench and vibrations of the glass with PET-MAD, 6 runs (95 atoms): 1,788 to 1,852 s each on 4 vCPUs (AMD EPYC).", "r²SCAN relaxation of the glass in our DFT code, 6 runs (95 atoms): 297 to 774 s each on 16 vCPUs (AMD EPYC, Intel Xeon).", "levels of the glass in our DFT code, once with HSE06 and twice with dielectric-dependent PBE0, 6 runs (95 atoms): 332 to 578 s each on 16 vCPUs (AMD EPYC, Intel Xeon).", "melt and quench of the insulator on the channel with PET-MAD, 10 runs (204 atoms): 980 to 2,037 s each on 16 vCPUs (AMD EPYC).", "r²SCAN relaxation of the stack in our DFT code, 10 runs (204 atoms): 153 to 421 s each on 16 vCPUs (AMD EPYC, Intel Xeon)."]}